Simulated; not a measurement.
{"property": "how strain changes a point defect's energies", "host": "fcc Ir", "formula": "Ir", "defect": "Sn on a site of Ir", "symbol": "Sn_Ir", "method": "Plane-wave PAW DFT, in a supercell of 108 sites with 6×6×6 k-points, Methfessel–Paxton smearing of 0.2 eV and the defect's own symmetry, at 0 K and without vibrations, dispersion or spin–orbit coupling. It started on that site and was rattled and relaxed, and no other site was searched. PBEsol relaxed the atoms to 0.005 eV/Å without strain, and to 0.01 at each strain of the series. r²SCAN and RPBE each moved the atoms again, without strain. Each method has its own lattice and elastic constants, and its cutoff's middle is 390 eV in PBEsol, 570 eV in r²SCAN and 390 eV in RPBE. Each relaxed cell was searched for lower electronic states of that symmetry. A strained one starts from the unstrained structure and magnetic order, so another form may come lower under strain. Dipoles come from the stress less the perfect supercell's, averaged over the defect's own symmetry.", "known_error": "On about 4×4×4 k-points the main method (PBEsol, or RPBE in Fe, Co and Ni) missed 63 measured volumes of solutes and vacancies in elemental metals by just over 25% of their mean size on average, with every clear sign right, which narrowly fails a mark that was set beforehand. It was worst in iron and for both vacancies that were checked, whose contractions came out about twice the measured ones. No compound was checked. The series' departures from straight lines depend on the k-mesh, and are unsure.", "definitions": "Strain and stress are positive in tension. The conventional cell's a lies along x and its b in the plane of x and y, and tensors are listed as xx, yy, zz, yz, xz and xy. The elastic dipole is minus the formation energy's slope in the strain, with the atoms' chemical potentials fixed. The relaxation volume is that energy's slope in the pressure, where 1 Å³ is 6.24 meV/GPa. It's the crystal's change of volume at a fixed number of sites. An atom's listed neighbours are only its nearest, and may leave out bonds that are over about a tenth longer. Under biaxial strain the crystal is a film on the named plane with a free face, and under uniaxial stress a bar along the named direction with free sides, both by linear elasticity.", "notes": [], "host_crystal": {"space_group": "Fm-3m", "a_b_c_Å": {"PBEsol": [3.83, 3.83, 3.83], "r²SCAN": [3.845, 3.845, 3.845], "RPBE": [3.886, 3.886, 3.886]}, "volume_per_atom_Å3": {"PBEsol": 14.05, "r²SCAN": 14.21, "RPBE": 14.67}, "bulk_modulus_GPa": {"PBEsol": 387, "r²SCAN": 378, "RPBE": 332}, "elastic_constants_in_PBEsol_GPa": {"C11": 649, "C12": 257, "C44": 286}}, "structure_in_PBEsol": {"point_group_within_0.04_Å": "m-3m", "in_words": "One Sn has 12 Ir at 2.75 Å, and lies on a site of Ir, which in the perfect crystal has 12 neighbours at a mean 2.71 Å.", "nearest_atoms_Å": ["Sn 0.00 0.00 0.00", "Ir 1.95 1.95 0.00", "Ir 1.95 0.00 1.95", "Ir 1.95 0.00 -1.95", "Ir -1.95 1.95 0.00", "Ir -1.95 -1.95 0.00", "Ir 0.00 -1.95 -1.95", "Ir -1.95 0.00 1.95", "Ir 0.00 1.95 1.95", "Ir 0.00 -1.95 1.95", "Ir 1.95 -1.95 0.00", "Ir -1.95 0.00 -1.95", "Ir 0.00 1.95 -1.95"]}, "Bader_charges_and_volumes_in_PBEsol": "Sn +1.11 e and 12.2 Å³", "elastic_dipole_eV": {"PBEsol": [11.5, 11.5, 11.5, 0.0, 0.0, 0.0], "r²SCAN": [11.4, 11.4, 11.4, 0.0, 0.0, 0.0], "RPBE": [11.0, 11.0, 11.0, 0.0, 0.0, 0.0]}, "relaxation_volume_Å3": {"PBEsol": 4.8, "r²SCAN": 4.8, "RPBE": 5.3}, "slopes_of_the_formation_energy": {"meV_per_%_of_biaxial_strain": {"(1 1 1)": {"PBEsol": -171, "r²SCAN": -169, "RPBE": -164}}, "meV_per_%_of_strain_under_uniaxial_stress": {"[1 0 0]": {"PBEsol": -50, "r²SCAN": -50, "RPBE": -49}}}, "agreement_of_the_methods": "Each of the defect's volumes and slopes has 3 methods. Of the 3 that aren't close to zero, they agree on every sign, and their range is a median 4% of the largest size.", "series_in_PBEsol": {"hydrostatic_pressure": {"volume_change_%": [-1.5, 0.0, 1.5], "pressure_GPa": [6.04, 0.0, -5.57], "defect": {"change_in_formation_energy_meV": [173, 0, -172], "mean_distance_from_Sn_to_its_12_nearest_Ir_Å": [2.735, 2.751, 2.768]}}, "biaxial_strain_on_(1 1 1)": {"strain_%": [-2.0, -1.0, 0.0, 1.0, 2.0], "stress_GPa": [-19.63, -9.21, 0.0, 8.11, 15.22], "volume_change_per_unit_strain": 1.49, "defect": {"change_in_formation_energy_meV": [323, 166, 0, -177, -366], "mean_distance_from_Sn_to_its_12_nearest_Ir_Å": [2.721, 2.736, 2.751, 2.768, 2.786]}}, "uniaxial_stress_along_[1 0 0]": {"strain_%": [-1.0, 0.0, 1.0], "stress_GPa": [-5.1, 0.0, 4.96], "volume_change_per_unit_strain": 0.43, "defect": {"change_in_formation_energy_meV": [46, 0, -54], "mean_distance_from_Sn_to_its_12_nearest_Ir_Å": [2.747, 2.751, 2.756]}}}, "run_times": ["PBEsol relaxation, in the DFT code (108 atoms): 55 s on 32 vCPUs (AMD EPYC).", "PBEsol relaxation and search for lower states of the perfect supercell, in the DFT code (108 atoms): 84 s on 32 vCPUs (AMD EPYC).", "PBEsol relaxation and search for lower states, in the DFT code (108 atoms): 330 s on 32 vCPUs (AMD EPYC).", "PBEsol relaxations and searches for lower states under strain of the perfect supercell, in the DFT code, 3 runs (108 atoms): 140 to 717 s each on 32 vCPUs (AMD EPYC).", "PBEsol relaxations and searches for lower states under strain, in the DFT code, 3 runs (108 atoms): 440 to 1,657 s each on 32 vCPUs (AMD EPYC).", "r²SCAN relaxation and search for lower states of the perfect supercell, in the DFT code (108 atoms): 157 s on 32 vCPUs (AMD EPYC).", "r²SCAN relaxation and search for lower states, in the DFT code (108 atoms): 902 s on 32 vCPUs (AMD EPYC).", "RPBE relaxation and search for lower states of the perfect supercell, in the DFT code (108 atoms): 80 s on 32 vCPUs (AMD EPYC).", "RPBE relaxation and search for lower states, in the DFT code (108 atoms): 362 s on 32 vCPUs (AMD EPYC)."]}